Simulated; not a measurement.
{"material": "amorphous Fe₅₁Co₃₄B₁₅", "nominal_atomic_percent": {"B": 15.0, "Co": 34.0, "Fe": 51.0}, "how_its_cells_were_made": "The learned potential PET-OMat-S 1.0 cooled 4 melts of about 100 atoms (starting temperature 2600 to 3000 K) at 72 to 82 K/ps, with its pressure corrected to DFT's, to 45% of their starting temperature, and then to 300 K in a few ps. VASP, in r²SCAN at one k-point, with collinear spin from a ferromagnetic start, then relaxed each glass's atoms and volume at 0 K. So fast a quench leaves more disorder than a real glass has, and the composition may really crystallise or unmix.", "cell": "Number 1 of 4. One cell's values scatter about the glass's.", "atoms_in_the_cell": {"B": 15, "Co": 33, "Fe": 50}, "structure": {"method": "A learned potential's quench, relaxed in r²SCAN by VASP.", "cubic_cell_side_angstrom": 10.155, "positions_angstrom": {"B": [[9.67, 3.66, 1.34], [7.22, 7.98, 8.33], [5.91, 4.71, 0.69], [7.24, 1.27, 3.16], [0.21, 4.56, 0.05], [8.39, 4.27, 2.48], [4.23, 5.16, 6.12], [1.08, 7.48, 1.36], [4.77, 8.79, 1.32], [0.24, 6.45, 7.77], [0.72, 7.37, 3.1], [4.31, 3.57, 3.89], [5.86, 8.04, 5.28], [3.24, 0.92, 4.5], [3.54, 2.6, 0.55]], "Co": [[4.99, 0.08, 8.16], [4.82, 2.39, 8.83], [2.13, 8.8, 4.44], [1.18, 2.85, 7.18], [5.5, 8.13, 7.3], [5.47, 3.66, 5.54], [4.69, 6.65, 1.27], [2.5, 9.97, 8.93], [7.74, 4.14, 6.79], [8.2, 9.91, 1.67], [9.25, 6.23, 6.03], [6.34, 2.11, 7.13], [3.47, 3.74, 7.32], [1.72, 3.38, 1.14], [5.65, 4.59, 7.83], [5.52, 2.72, 0.89], [6.76, 5.61, 2.28], [9.99, 3.17, 3.32], [2.71, 8.62, 0.86], [6.23, 6.09, 6.11], [0.1, 1.78, 5.43], [4.14, 8.1, 9.4], [1.79, 7.53, 8.61], [3.68, 7.01, 5.47], [7.65, 9.94, 8.01], [8.23, 7.95, 10.04], [1.87, 0.4, 6.03], [1.29, 6.31, 4.62], [9.32, 5.78, 3.57], [5.84, 0.32, 2.04], [1.76, 4.69, 8.88], [9.41, 8.27, 8.05], [9.6, 8.25, 4.4]], "Fe": [[4.95, 8.08, 3.39], [9.11, 10.0, 5.97], [2.03, 0.92, 0.91], [6.74, 7.97, 1.78], [7.77, 8.06, 6.24], [7.17, 3.68, 9.25], [6.73, 1.28, 9.62], [1.52, 1.42, 3.44], [8.94, 0.47, 9.77], [0.88, 9.38, 2.45], [10.06, 1.47, 1.53], [3.69, 2.13, 2.58], [4.34, 9.5, 5.22], [7.1, 9.45, 3.97], [8.33, 5.21, 0.53], [0.86, 8.04, 6.34], [6.43, 0.02, 6.12], [7.89, 2.4, 1.47], [2.81, 7.01, 2.81], [3.14, 8.71, 7.1], [3.93, 1.4, 6.62], [2.53, 6.14, 0.4], [2.75, 2.9, 5.21], [7.61, 4.6, 4.56], [2.11, 4.35, 3.47], [6.15, 6.41, 9.55], [0.7, 5.51, 1.9], [6.27, 3.28, 3.05], [2.47, 2.22, 8.99], [4.09, 4.45, 9.71], [3.51, 9.89, 2.76], [0.03, 6.57, 9.86], [9.11, 7.61, 2.0], [9.73, 4.47, 8.05], [1.87, 5.43, 6.64], [7.35, 7.04, 4.1], [8.75, 2.09, 7.49], [3.86, 6.27, 7.94], [8.05, 6.13, 8.15], [0.43, 9.08, 0.08], [4.1, 4.48, 1.98], [5.32, 1.45, 4.34], [7.79, 2.1, 5.04], [6.21, 9.1, 9.89], [5.03, 5.6, 4.04], [0.47, 0.33, 7.94], [10.15, 2.59, 9.53], [10.08, 4.1, 5.51], [9.29, 0.56, 3.63], [4.27, 0.51, 0.29]]}}, "density": {"method": "The volume that VASP's r²SCAN gave after the learned potential's quench.", "known_error": "Against 31 measured amorphous metals it was 3% high on average, and its root-mean-square error in a change was 9%.", "g_per_cm3": 7.77}}